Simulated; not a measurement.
{"formula": "MgPd6In", "space_group": "I4mm", "property": "optical response and colour of a metal", "method": {"name": "r²SCAN", "program": "dft", "known_error": "In our tests on 21 metals, its reflectance near 633 nm missed the measured one by 4 percentage points in the median, but by 19 to 28 in copper, TiN and AuAl₂, and in an earlier test by 38 in VN."}, "notes": ["The spectrum is that of independent particles, without local fields or spin–orbit coupling. The free electrons' damping isn't calculated, but taken as 0.1 eV. The transitions between bands are smeared by 0.1 eV, and their lifetimes, which would smooth peaks and dips, are left out.", "A reflectance is a flat surface's at normal incidence, and the colour is that of its mirror reflection in daylight. They and ε are means over polarisations. The film is free-standing and has that mean ε, and the sunlight is AM1.5G. The sphere is far smaller than the wavelength, and a value for a range is a mean over photon energy.", "The lowest plasmon is taken as the first energy at which ε₁ rises through zero with an ε₂ under 2, or under 5 if that zero is sharp."], "structure": {"cell": {"a": 3.993, "c": 15.648}, "sites": [["Mg", "2a", 0, 0, 0], ["Pd", "2a", 0, 0, 0.2495], ["Pd", "2a", 0, 0, 0.5018], ["Pd", "4b", 0, 0.5, 0.124], ["Pd", "4b", 0, 0.5, 0.3777], ["In", "2a", 0, 0, 0.7521]], "relaxed_in": "r²SCAN", "starting_structure": "a calculated one from the Open Quantum Materials Database"}, "values": {"unscreened_plasma_energy_of_free_electrons_eV": 3.77, "least_unscreened_plasma_energy_over_polarisations_eV": 3.37, "polarisation_of_plasmon_and_onset": "across c", "lowest_plasmon_eV": null, "interband_onset_eV": null, "reflectance_percent": {"450 nm": 59, "550 nm": 62, "633 nm": 62, "650 nm": 63}, "permittivity_at_633_nm": {"ε1": -7.9, "ε2": 20}, "interband_ε2": {"0.5 eV": 61, "0.75 eV": 62, "1 eV": 51, "1.25 eV": 39, "1.5 eV": 29, "2 eV": 20, "3 eV": 10, "5 eV": 5.1}, "plasmonic_quality_−ε1/ε2_at_633_nm": 0.39, "colour_CIELAB": {"L*": 83, "a*": -1, "b*": 3, "C*": 3}, "sunlight_absorbed_by_an_opaque_piece_percent": 35, "daylight_through_a_10_nm_film_percent": 23, "width_of_hyperbolic_range_eV": 0.0, "absorption_of_a_small_sphere_in_water_um2_per_um3": {"400 to 700 nm": 18, "700 to 1350 nm": 4.2}, "mean_interband_ε2_from_800_to_2500_nm": 48}, "ground_state": {"method": "r²SCAN", "program": "dft", "energy_above_hull_meV_per_atom": 6, "magnetic_order": "none"}, "notes_on_the_results": {"notes": ["The free electrons' plasma energy is 3.77 eV (4.0 across c and 3.4 along c). The plasmon is given for light polarised across c, where the crystal conducts best. That polarisation's ε₁ first rises through zero at 7.15 eV, but with an ε₂ of 2.8 that is too damped to count as a plasmon. With such a loss a zero counts only if its width is under a fifth of its energy, and this one's width is 6.16 eV. That polarisation has no plasmon up to 24 eV.", "For light polarised across c, the ε₂ of the transitions between bands is already over 1 at 0.3 eV, the lowest energy that is looked at, so no onset is given.", "The absorption of a small sphere of it in water has no strong, clear peak between 0.5 and 5 eV, but rises to 86 μm² per μm³ by 5 eV. The sphere's plasmon needs ε₁ near −3.5 and a small ε₂.", "From 6.79 eV to 7.15 eV, ε₁ is negative for one polarisation and positive for another, and that is the widest of several such stretches. But to count as hyperbolic it has to be larger in size than ε₂ in both, and no such range is 0.05 eV wide. Within that stretch it comes nearest at 7.04 eV, where ε is −0.07 + 2.9i across c and 0.07 + 3.0i along c."]}, "run_times": {"this_property": ["r²SCAN single point with independent-particle optics (8 atoms, 512 k-points, 69 empty bands, k·p interpolation between the k-points): 24 min on 4 vCPUs (AMD EPYC)."]}}